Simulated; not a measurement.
{"series": "Guests making the same hops into vacancies of amorphous W₄N: hop 2, between sites of W", "what_changes": "the guest", "about": "These values are gathered from the members' own records, and the series may have further members that aren't given here. A pair of members is compared in the methods that have both. The methods disagree on it if two put it in opposite orders, each by more than any stated margin, and it's otherwise too close to tell if one is within that margin. Signs are counted likewise. A percentage is null where the mean size is within the margin. Agreement between methods doesn't show that they're right.", "quantities": [{"quantity": "the energy of putting the guest on that site, against both elements, in eV", "methods_and_checks": ["Plane-wave PAW DFT, on paths that a learned potential proposed, in cells of 100 to 120 atoms that learned potentials quenched. The other methods are single points on them, and PBEsol's and RPBE's are scaled to their own volumes. This sort of host hasn't been checked. In metallic glasses, changes between guests in the main method's mean activation over the host's own atom missed those in measured activation energies of diffusion by 105% of their size. Sites differ, and one guest's barriers in one host scatter by a median 60% of their mean."], "members": [{"member": "Li", "r²SCAN": 0.37, "PBEsol": 0.53, "RPBE": 0.35}, {"member": "Be", "r²SCAN": 0.77, "PBEsol": 0.81, "RPBE": 0.69}, {"member": "B", "r²SCAN": 1.2, "PBEsol": 1.17, "RPBE": 1.11}, {"member": "Na", "r²SCAN": 2.42, "PBEsol": 2.67, "RPBE": 2.55}, {"member": "Mg", "r²SCAN": 0.54, "PBEsol": 0.71, "RPBE": 0.59}, {"member": "Al", "r²SCAN": 0.08, "PBEsol": 0.17}, {"member": "Si", "r²SCAN": 0.59, "PBEsol": 0.45, "RPBE": 0.46}, {"member": "P", "r²SCAN": 0.27, "PBEsol": 0.16, "RPBE": 0.26}, {"member": "K", "r²SCAN": 5.9, "PBEsol": 5.77, "RPBE": 5.97}, {"member": "Ti", "r²SCAN": -1.42, "PBEsol": -1.31, "RPBE": -1.28}, {"member": "V", "r²SCAN": -0.87, "PBEsol": -0.76, "RPBE": -0.78}, {"member": "Cr"}, {"member": "Mn"}, {"member": "Fe"}, {"member": "Co"}, {"member": "Ni"}, {"member": "Cu", "r²SCAN": 1.18, "PBEsol": 1.24, "RPBE": 1.11}, {"member": "Zn", "r²SCAN": 1.08, "PBEsol": 1.16, "RPBE": 1.09}, {"member": "Ga", "r²SCAN": 0.95, "PBEsol": 0.92, "RPBE": 0.92}, {"member": "Ge", "r²SCAN": 1.13, "PBEsol": 0.98, "RPBE": 1.03}, {"member": "Y", "r²SCAN": 0.89, "PBEsol": 0.84, "RPBE": 0.85}, {"member": "Zr", "r²SCAN": -0.73, "PBEsol": -0.67, "RPBE": -0.68}, {"member": "Nb", "r²SCAN": -0.75, "PBEsol": -0.66, "RPBE": -0.69}, {"member": "Mo", "r²SCAN": -0.21, "PBEsol": -0.19, "RPBE": -0.2}, {"member": "Ru", "r²SCAN": 0.34, "PBEsol": 0.38, "RPBE": 0.33}, {"member": "Rh", "r²SCAN": 0.42, "PBEsol": 0.45, "RPBE": 0.4}, {"member": "Pd", "r²SCAN": 0.99, "PBEsol": 0.96, "RPBE": 0.9}, {"member": "Ag", "r²SCAN": 2.34, "PBEsol": 2.25, "RPBE": 2.26}, {"member": "In", "r²SCAN": 2.07, "PBEsol": 2.12, "RPBE": 2.21}, {"member": "Sn", "r²SCAN": 2.08, "PBEsol": 2.03, "RPBE": 2.06}, {"member": "Sb", "r²SCAN": 2.29, "PBEsol": 2.12, "RPBE": 2.19}, {"member": "La", "r²SCAN": 3.05, "PBEsol": 2.79, "RPBE": 2.81}, {"member": "Hf", "r²SCAN": -0.92, "PBEsol": -0.81, "RPBE": -0.78}, {"member": "Ta", "r²SCAN": -0.81, "PBEsol": -0.7, "RPBE": -0.72}, {"member": "Re", "r²SCAN": 0.15, "PBEsol": 0.21, "RPBE": 0.2}, {"member": "Ir", "r²SCAN": 0.6, "PBEsol": 0.65, "RPBE": 0.59}, {"member": "Pt", "r²SCAN": 0.63, "PBEsol": 0.73, "RPBE": 0.57}, {"member": "Au", "r²SCAN": 1.87, "PBEsol": 1.81, "RPBE": 1.76}, {"member": "Bi", "r²SCAN": 3.75, "PBEsol": 3.5, "RPBE": 3.6}]}, {"quantity": "the guest's binding to the vacancy, positive where they attract, in eV", "methods_and_checks": ["Plane-wave PAW DFT, on paths that a learned potential proposed, in cells of 100 to 120 atoms that learned potentials quenched. The other methods are single points on them, and PBEsol's and RPBE's are scaled to their own volumes. This sort of host hasn't been checked. In metallic glasses, changes between guests in the main method's mean activation over the host's own atom missed those in measured activation energies of diffusion by 105% of their size. Sites differ, and one guest's barriers in one host scatter by a median 60% of their mean."], "members": [{"member": "Li", "note": "Its record lists a doubt.", "r²SCAN": 0.65, "PBEsol": 0.54, "RPBE": 0.58}, {"member": "Be", "r²SCAN": 0.5, "PBEsol": 0.38, "RPBE": 0.42}, {"member": "B", "note": "Beside the vacancy the guest led to an arrangement that is lower for the host's own atom too, and that gain would count as binding."}, {"member": "Na", "note": "The guest's places with and without the vacancy are 1.8 Å apart, so the difference between two sites would count as binding."}, {"member": "Mg", "note": "The pair falls from its start with hardly any barrier, so that is no resting place."}, {"member": "Al", "r²SCAN": 0.49, "PBEsol": 0.4, "RPBE": 0.42}, {"member": "Si", "r²SCAN": 0.19, "PBEsol": 0.1, "RPBE": 0.08}, {"member": "P", "r²SCAN": 0.61, "PBEsol": 0.43, "RPBE": 0.55}, {"member": "K", "note": "The guest's places with and without the vacancy are 1.4 Å apart, so the difference between two sites might count as binding."}, {"member": "Ti", "note": "Its record lists a doubt.", "r²SCAN": 0.29, "PBEsol": 0.24, "RPBE": 0.26}, {"member": "V", "r²SCAN": 0.08, "PBEsol": -0.01, "RPBE": 0.1}, {"member": "Cr"}, {"member": "Mn"}, {"member": "Fe"}, {"member": "Co"}, {"member": "Ni"}, {"member": "Cu", "r²SCAN": 0.47, "PBEsol": 0.36, "RPBE": 0.41}, {"member": "Zn", "note": "The pair falls from its start with hardly any barrier, so that is no resting place."}, {"member": "Ga", "r²SCAN": 0.43, "PBEsol": 0.32, "RPBE": 0.36}, {"member": "Ge", "r²SCAN": 0.3, "PBEsol": 0.21, "RPBE": 0.27}, {"member": "Y", "note": "The guest's places with and without the vacancy are 1.8 Å apart, so the difference between two sites might count as binding."}, {"member": "Zr", "note": "The pair falls from its start with hardly any barrier, so that is no resting place."}, {"member": "Nb", "r²SCAN": 0.17, "PBEsol": 0.2, "RPBE": 0.15}, {"member": "Mo", "r²SCAN": 0.08, "PBEsol": 0.06, "RPBE": 0.06}, {"member": "Ru", "r²SCAN": 0.24, "PBEsol": 0.16, "RPBE": 0.21}, {"member": "Rh", "r²SCAN": 0.34, "PBEsol": 0.26, "RPBE": 0.31}, {"member": "Pd", "note": "The pair falls from its start with hardly any barrier, so that is no resting place."}, {"member": "Ag", "note": "The guest's places with and without the vacancy are 2.6 Å apart, so the difference between two sites would count as binding."}, {"member": "In", "note": "The guest's places with and without the vacancy are 2.4 Å apart, so the difference between two sites would count as binding."}, {"member": "Sn", "note": "The guest's places with and without the vacancy are 2.5 Å apart, so the difference between two sites would count as binding."}, {"member": "Sb", "note": "The guest's places with and without the vacancy are 2.6 Å apart, so the difference between two sites would count as binding."}, {"member": "La", "note": "The guest's places with and without the vacancy are 1.6 Å apart, so the difference between two sites might count as binding."}, {"member": "Hf", "r²SCAN": 0.51, "PBEsol": 0.53, "RPBE": 0.47}, {"member": "Ta", "note": "Beside the vacancy the guest led to an arrangement that is lower for the host's own atom too, and that gain would count as binding."}, {"member": "Re", "r²SCAN": 0.08, "PBEsol": 0.04, "RPBE": 0.07}, {"member": "Ir", "r²SCAN": 0.31, "PBEsol": 0.24, "RPBE": 0.28}, {"member": "Pt", "note": "Its record lists a doubt.", "r²SCAN": 0.3, "PBEsol": 0.19, "RPBE": 0.25}, {"member": "Au", "note": "The pair falls from its start with hardly any barrier, so that is no resting place."}, {"member": "Bi", "note": "The guest's places with and without the vacancy are 2.4 Å apart, so the difference between two sites would count as binding."}]}, {"quantity": "the hop's barrier, in eV", "methods_and_checks": ["Plane-wave PAW DFT, on paths that a learned potential proposed, in cells of 100 to 120 atoms that learned potentials quenched. The other methods are single points on them, and PBEsol's and RPBE's are scaled to their own volumes. This sort of host hasn't been checked. In metallic glasses, changes between guests in the main method's mean activation over the host's own atom missed those in measured activation energies of diffusion by 105% of their size. Sites differ, and one guest's barriers in one host scatter by a median 60% of their mean."], "members": [{"member": "Li", "note": "Its record lists a doubt.", "r²SCAN": 0.16, "PBEsol": 0.1, "RPBE": 0.15}, {"member": "Be", "r²SCAN": 0.27, "PBEsol": 0.08, "RPBE": 0.25}, {"member": "B", "note": "Its record lists a doubt.", "r²SCAN": 1.47, "PBEsol": 1.35, "RPBE": 1.38}, {"member": "Na", "note": "From both sites the guest relaxed to within 1 Å of one place, so it makes no hop between them."}, {"member": "Mg", "note": "The guest hardly rests at its start, as its path rises by under 0.05 eV, on the band or in the single points."}, {"member": "Al", "r²SCAN": 0.26, "PBEsol": 0.16, "RPBE": 0.24}, {"member": "Si", "r²SCAN": 0.32, "PBEsol": 0.15, "RPBE": 0.15}, {"member": "P", "r²SCAN": 0.54, "PBEsol": 0.47, "RPBE": 0.44}, {"member": "K", "note": "From both sites the guest relaxed to within 1 Å of one place, so it makes no hop between them."}, {"member": "Ti", "note": "Its record lists a doubt.", "r²SCAN": 0.15, "PBEsol": 0.06, "RPBE": 0.15}, {"member": "V", "r²SCAN": 0.67, "PBEsol": 0.47, "RPBE": 0.63}, {"member": "Cr"}, {"member": "Mn"}, {"member": "Fe"}, {"member": "Co"}, {"member": "Ni"}, {"member": "Cu", "r²SCAN": 0.23, "PBEsol": 0.15, "RPBE": 0.23}, {"member": "Zn", "note": "The guest hardly rests at its start, as its path rises by under 0.05 eV, on the band or in the single points."}, {"member": "Ga", "r²SCAN": 0.31, "PBEsol": 0.21, "RPBE": 0.29}, {"member": "Ge", "r²SCAN": 0.36, "PBEsol": 0.25, "RPBE": 0.35}, {"member": "Y", "note": "From both sites the guest relaxed to within 1 Å of one place, so it makes no hop between them."}, {"member": "Zr", "note": "The guest hardly rests at its start, as its path rises by under 0.05 eV, on the band or in the single points."}, {"member": "Nb", "r²SCAN": 0.29, "PBEsol": 0.16, "RPBE": 0.28}, {"member": "Mo", "r²SCAN": 0.57, "PBEsol": 0.44, "RPBE": 0.51}, {"member": "Ru", "r²SCAN": 0.46, "PBEsol": 0.32, "RPBE": 0.38}, {"member": "Rh", "r²SCAN": 0.17, "PBEsol": 0.08, "RPBE": 0.16}, {"member": "Pd", "note": "The guest hardly rests at its start, as its path rises by under 0.05 eV, on the band or in the single points."}, {"member": "Ag", "note": "From both sites the guest relaxed to within 1 Å of one place, so it makes no hop between them."}, {"member": "In", "note": "From both sites the guest relaxed to within 1 Å of one place, so it makes no hop between them."}, {"member": "Sn", "note": "From both sites the guest relaxed to within 1 Å of one place, so it makes no hop between them."}, {"member": "Sb", "note": "From both sites the guest relaxed to within 1 Å of one place, so it makes no hop between them."}, {"member": "La", "note": "From both sites the guest relaxed to within 1 Å of one place, so it makes no hop between them."}, {"member": "Hf", "r²SCAN": 0.13, "PBEsol": 0.04}, {"member": "Ta", "r²SCAN": 0.25, "PBEsol": 0.2, "RPBE": 0.23}, {"member": "W", "r²SCAN": 0.72, "PBEsol": 0.54, "RPBE": 0.64}, {"member": "Re", "r²SCAN": 0.76, "PBEsol": 0.59, "RPBE": 0.66}, {"member": "Ir", "r²SCAN": 0.26, "PBEsol": 0.06, "RPBE": 0.18}, {"member": "Pt", "note": "Its record lists a doubt.", "r²SCAN": 0.28, "PBEsol": 0.15, "RPBE": 0.25}, {"member": "Au", "note": "The guest hardly rests at its start, as its path rises by under 0.05 eV, on the band or in the single points."}, {"member": "Bi", "note": "From both sites the guest relaxed to within 1 Å of one place, so it makes no hop between them."}]}, {"quantity": "the energy of forming the vacancy beside the guest and making the hop, over that for the host's own atom, in eV", "methods_and_checks": ["Plane-wave PAW DFT, on paths that a learned potential proposed, in cells of 100 to 120 atoms that learned potentials quenched. The other methods are single points on them, and PBEsol's and RPBE's are scaled to their own volumes. This sort of host hasn't been checked. In metallic glasses, changes between guests in the main method's mean activation over the host's own atom missed those in measured activation energies of diffusion by 105% of their size. Sites differ, and one guest's barriers in one host scatter by a median 60% of their mean."], "members": [{"member": "Li", "note": "Its record lists a doubt.", "r²SCAN": -1.2, "PBEsol": -0.98, "RPBE": -1.06}, {"member": "Be", "r²SCAN": -0.94, "PBEsol": -0.83, "RPBE": -0.81}, {"member": "B", "note": "Beside the vacancy the guest led to an arrangement that is lower for the host's own atom too, and that gain would count as binding."}, {"member": "Na", "note": "From both sites the guest relaxed to within 1 Å of one place, so it makes no hop between them."}, {"member": "Mg", "note": "The guest hardly rests at its start, as its path rises by under 0.05 eV, on the band or in the single points."}, {"member": "Al", "r²SCAN": -0.95, "PBEsol": -0.77, "RPBE": -0.82}, {"member": "Si", "r²SCAN": -0.59, "PBEsol": -0.48, "RPBE": -0.57}, {"member": "P", "r²SCAN": -0.78, "PBEsol": -0.49, "RPBE": -0.74}, {"member": "K", "note": "From both sites the guest relaxed to within 1 Å of one place, so it makes no hop between them."}, {"member": "Ti", "note": "Its record lists a doubt.", "r²SCAN": -0.85, "PBEsol": -0.72, "RPBE": -0.75}, {"member": "V", "PBEsol": -0.06, "RPBE": -0.11}, {"member": "Cr"}, {"member": "Mn"}, {"member": "Fe"}, {"member": "Co"}, {"member": "Ni"}, {"member": "Cu", "r²SCAN": -0.95, "PBEsol": -0.74, "RPBE": -0.82}, {"member": "Zn", "note": "The guest hardly rests at its start, as its path rises by under 0.05 eV, on the band or in the single points."}, {"member": "Ga", "r²SCAN": -0.84, "PBEsol": -0.65, "RPBE": -0.7}, {"member": "Ge", "r²SCAN": -0.65, "PBEsol": -0.5, "RPBE": -0.56}, {"member": "Y", "note": "From both sites the guest relaxed to within 1 Å of one place, so it makes no hop between them."}, {"member": "Zr", "note": "The guest hardly rests at its start, as its path rises by under 0.05 eV, on the band or in the single points."}, {"member": "Nb", "r²SCAN": -0.59, "PBEsol": -0.57, "RPBE": -0.5}, {"member": "Mo", "r²SCAN": -0.23, "PBEsol": -0.16, "RPBE": -0.19}, {"member": "Ru", "r²SCAN": -0.49, "PBEsol": -0.38, "RPBE": -0.47}, {"member": "Rh", "r²SCAN": -0.88, "PBEsol": -0.71, "RPBE": -0.79}, {"member": "Pd", "note": "The guest hardly rests at its start, as its path rises by under 0.05 eV, on the band or in the single points."}, {"member": "Ag", "note": "From both sites the guest relaxed to within 1 Å of one place, so it makes no hop between them."}, {"member": "In", "note": "From both sites the guest relaxed to within 1 Å of one place, so it makes no hop between them."}, {"member": "Sn", "note": "From both sites the guest relaxed to within 1 Å of one place, so it makes no hop between them."}, {"member": "Sb", "note": "From both sites the guest relaxed to within 1 Å of one place, so it makes no hop between them."}, {"member": "La", "note": "From both sites the guest relaxed to within 1 Å of one place, so it makes no hop between them."}, {"member": "Hf", "r²SCAN": -1.1, "PBEsol": -1.02, "RPBE": -1.0}, {"member": "Ta", "note": "Beside the vacancy the guest led to an arrangement that is lower for the host's own atom too, and that gain would count as binding."}, {"member": "Re", "r²SCAN": -0.03, "PBEsol": 0.01, "RPBE": -0.05}, {"member": "Ir", "r²SCAN": -0.77, "PBEsol": -0.71, "RPBE": -0.73}, {"member": "Pt", "note": "Its record lists a doubt.", "r²SCAN": -0.73, "PBEsol": -0.58, "RPBE": -0.64}, {"member": "Au", "note": "The guest hardly rests at its start, as its path rises by under 0.05 eV, on the band or in the single points."}, {"member": "Bi", "note": "From both sites the guest relaxed to within 1 Å of one place, so it makes no hop between them."}]}]}